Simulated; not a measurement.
{"formula": "Na2TlPuBr6", "space_group": "R3", "property": "magnetic ground state among collinear orders", "method": {"name": "r²SCAN+rVV10", "program": "dft", "known_error": "On compounds of Ce, Yb and the actinides in our tests, it told rightly whether a magnet has a net moment or is an antiferromagnet in 29 of 41, and gave moments to 30 of 43 that have no magnetic order."}, "notes": ["The moments are spins alone, and a site's is that within a sphere whose radius is about 0.4 of its atom's shortest bond.", "The values with spin–orbit coupling rest on a further run, with no atom moved and the spins started along c. All the others leave it out. A small change in an actinide's spin doesn't show that the coupling matters little.", "A partly filled 5f shell has several states in r²SCAN, and a calculation can end in one that is up to 0.1 eV per atom above the lowest, with another gap and another ranking of the magnetic orders.", "The moments on plutonium are the spins alone, without the orbital moment, which opposes the spin and is usually as large or larger. The real moments on plutonium, and their order, may be quite different, or they may vanish. With five 5f electrons plutonium's real moment is about 1 μB at most, and with six it is zero, so a larger spin here doesn't mean a larger real moment.", "r²SCAN puts the filled 5f levels of plutonium too high and the empty ones too low, so the real gap may be much wider than r²SCAN's, as it was by 1.5 to 2 eV in our tests of three dioxides.", "With spin–orbit coupling a gap in r²SCAN+rVV10 is usually too narrow, so it needn't be nearer the real one than the gap without."], "caution": "Some of these results are doubtful; see the notes after them.", "values": {"magnetic_order": "ferromagnetic", "kind_of_order_is_decided_in_this_method": false, "net_moment_μB_per_formula_unit": 5.0, "magnetisation_T": 0.18, "site_moments_μB": {"Pu": 4.81}, "with_spin_orbit": {"sizes_of_spin_moments_μB": {"Pu": 4.64}, "net_spin_moment_μB_per_formula_unit": 4.86}, "without_it_on_the_same_k_points": {"sizes_of_spin_moments_μB": {"Pu": 4.81}, "net_spin_moment_μB_per_formula_unit": 5.0}, "list_of_orders_from_another_structure_or_filling": [{"order": "spins opposed in 2/3 of the Pu–Pu pairs at 7.43 Å and half at 8.12 Å", "energy_meV_per_magnetic_atom": -27}, {"order": "spins opposed in 2/3 of the Pu–Pu pairs at 7.43 Å and 1/3 at 8.12 Å", "energy_meV_per_magnetic_atom": -27}, {"order": "spins opposed in 2/3 of the Pu–Pu pairs at 7.43 Å and 2/3 at 8.12 Å", "energy_meV_per_magnetic_atom": -26}, {"order": "spins opposed in none of the Pu–Pu pairs at 7.43 Å and all at 8.12 Å", "energy_meV_per_magnetic_atom": -0.2}, {"order": "parallel spins", "energy_meV_per_magnetic_atom": 0}]}, "structure": {"cell": {"a": 7.488, "c": 20.366}, "sites": [["Na", "3a", 0, 0, 0], ["Na", "3a", 0, 0, 0.4843], ["Tl", "3a", 0, 0, 0.1979], ["Pu", "3a", 0, 0, 0.6773], ["Br", "9b", -0.0032, 0.3397, 0.4158], ["Br", "9b", 0.0141, 0.6063, 0.2523]], "relaxed_in": "r²SCAN+rVV10", "starting_structure": "a calculated one from the Alexandria database"}, "ground_state": {"method": "r²SCAN+rVV10", "program": "dft", "energy_above_hull_meV_per_atom": 50}, "notes_on_the_results": {"notes": ["By their coarse meshes of k-points, the list's energies can be several meV off.", "The magnetic order is undecided, since the lowest states are too close to rank with confidence. One of them has opposed spins and no net moment, and the values are for another.", "This is the lowest state found from five collinear starts. The list's distances and energies, per Pu, are from rougher runs with fewer k-points, on the structure to which parallel spins first relaxed. With the two compared states relaxed and with the full k-points, the best other state (spins opposed in 2/3 of the pairs at 7.43 Å and 1/3 at 8.12 Å) lies 0.2 meV per Pu higher.", "Parallel spins gain 36 meV per Pu by a distortion that changes the crystal's symmetry, to which an opposed order led, and the comparison allows for that. Much of that gain may come from another filling of the f orbitals, and not from the atoms' moves.", "A distortion to a lower symmetry strains the crystal by up to 0.3% and shifts atoms by up to 0.04 Å, which is averaged out in the structure that is given. Before that averaging, Pu has 6 Br (4 at 2.88 and 2 at 2.90 Å).", "The list is from before parallel spins gained 36 meV per Pu, so its differences hold much of that gain, and aren't couplings of the spins."]}}